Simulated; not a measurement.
{"formula": "Cu3MoTe4", "space_group": "P-43m", "property": "band gap", "method": {"name": "HSE06, without phonons or spin–orbit coupling", "program": "dft", "known_error": "In our tests HSE06 and r²SCAN disagreed on which magnets are half-metals, as on Co₂MnSi and Co₂FeSi, and we have no test of one spin's gap against measurement."}, "notes": ["HSE06 exaggerates a metal's splitting of the spins, and can make a half-metal of one that really has no such gap, or no moments.", "The calculation keeps the crystal's symmetry, so it could miss a gap that needs orbitals or charges to order, or atoms to pair.", "Spin–orbit coupling, which is left out, can open a gap in a partly filled 4d or 5d shell.", "An atomic sphere holds only a third to three quarters of a 4d or 5d ion's spin.", "The remaining notes are on the crystal's structure and ground state.", "r²SCAN+rVV10 can give a metal moments that are too large, or that the real one lacks, and can choose the wrong order."], "caution": "The crystal's structure or ground state is in some doubt; see the notes after the results.", "structure": {"cell": {"a": 5.871}, "sites": [["Cu", "3c", 0, 0.5, 0.5], ["Mo", "1b", 0.5, 0.5, 0.5], ["Te", "4e", 0.2424, 0.2424, 0.2424]], "relaxed_in": "r²SCAN+rVV10", "starting_structure": "a calculated one, made by putting other elements into a structure from the Materials Project or the Crystallography Open Database and relaxing it with the learned potential PET-OMat"}, "values": {"band_gap_eV": 0.0, "gap_of_one_spin_eV": 1.55, "sizes_of_the_largest_moments_within_atomic_spheres_μB": {"Mo": 0.89}}, "ground_state": {"method": "r²SCAN+rVV10", "program": "dft", "energy_above_hull_meV_per_atom": 53, "band_gap_eV": 0.0, "band_gap_with_spin_orbit_eV": 0.0, "magnetic_order": "ferromagnetic"}, "notes_on_the_results": {"notes": ["It is a half-metal in HSE06: the minority spin has a gap of 1.55 eV, with the Fermi level about 0.9 eV above the gap's lower edge.", "In r²SCAN+rVV10 it is a half-metal too.", "The remaining notes are on the crystal's structure and ground state.", "The Mo ions lie on a symmetry axis and, by a rough count from the net moment, may have their d level partly filled. Uniform strains that split it led to no clearly lower state, but no run started from a Jahn–Teller distortion that alternates from ion to ion. So r²SCAN+rVV10 could have missed a gap that needs such a distortion, or an order of the orbitals or charges."]}, "run_times": {"this_property": ["HSE06 single point with band energies (8 atoms, 5×5×5 k-mesh, bands at 6 k-points, spin-polarised): 72 s on 16 vCPUs (AMD EPYC).", "HSE06 single point with band energies (8 atoms, 5×5×5 k-mesh, bands at 6 k-points, spin-polarised): 72 s on 32 vCPUs (Intel Xeon).", "PBEsol+U single point, 4 runs (8 atoms, 3×3×3 k-mesh, spin-polarised): 7 to 11 s each on 4 vCPUs (AMD EPYC), summing to 36 s.", "PBEsol+U search for the lowest filling of the orbitals (8 atoms, 3×3×3 k-mesh, spin-polarised, light settings): 12 s on 4 vCPUs (AMD EPYC).", "Together these used 61 vCPU-minutes."]}}